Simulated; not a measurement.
{"formula": "RbTi2Br9", "space_group": "P2/c", "property": "point defect", "of": {"defect": "Nb on Ti's site"}, "method": {"name": "HSE06 supercell at one k-point, with the atoms held where r²SCAN+rVV10 left them after a search in PBEsol, and corrected for its size, with a higher spin's energy counted from its closed shell's by a second code", "program": "VASP 6.6.1, with our DFT code for the band gap and the permittivities, our DFT code for the energy of a higher spin against its closed shell, and pydefect 0.10.1 for the correction", "known_error": "Twenty donors' levels were 0.13 eV from measured ones on average, but the eight deeper than 0.1 eV were 0.3 off and the worst 1.2. None of those checks against measurement had a state whose energy was counted from its closed shell's by a second code, as one is here."}, "notes": ["Charges from +1 to −1 were calculated, in a supercell of 48 atoms whose images lie 11.6 Å apart. There, at one mean-value k-point, away from Γ, VASP relaxed eleven defect structures with PBEsol, and then, with r²SCAN+rVV10, the best at each charge that the defect held. A relaxation stops, often at its first step in the second functional, once it is predicted to gain under 4 meV more in the first or 8 meV in the second, and that gain is counted. One that runs out of steps may have up to 50 meV left. The size correction (after Kumagai and Oba) uses a static permittivity of 6.6 to 10.7 by axis.", "Where Nb has a partly filled d or f shell, its levels are less sure, since its structures and spins come from semilocal functionals, and a hybrid too can misplace such a shell.", "The remaining notes are on the crystal's structure and ground state.", "The gap of a halide in r²SCAN+rVV10 is typically 25 to 35% too narrow, by our tests."], "caution": "Some of these results are doubtful; see the notes after them.", "values": {"host_band_gap_eV": 2.69, "stable_charges": [1, 0, -1], "transition_levels": [{"charges": "+1/0", "above_valence_band_eV": 1.51, "below_conduction_band_eV": 1.19}, {"charges": "0/-1", "above_valence_band_eV": 2.3, "below_conduction_band_eV": 0.39}]}, "structure": {"cell": {"a": 9.571, "b": 6.518, "c": 12.564, "beta": 113.09}, "sites": [["Rb", "2e", 0, 0.0856, 0.25], ["Ti", "4g", 0.3233, 0.245, 0.6321], ["Br", "2f", 0.5, 0.4571, 0.25], ["Br", "4g", 0.1067, 0.3985, 0.6534], ["Br", "4g", 0.2036, 0.0782, 0.0553], ["Br", "4g", 0.2944, 0.4022, 0.4541], ["Br", "4g", 0.4112, 0.0904, 0.8443]], "relaxed_in": "r²SCAN+rVV10", "starting_structure": "a guess, made by putting other elements into another crystal's structure, and relaxing or resizing it with learned potentials"}, "ground_state": {"method": "r²SCAN+rVV10", "program": "our DFT code", "energy_above_hull_meV_per_atom": 5, "magnetic_order": "none"}, "notes_on_the_results": {"notes": ["VASP then ran HSE06 on three of the defect's structures and on the perfect cell, with the atoms held. Those are the states that were stable in r²SCAN or might become so, with any other spin that lay lowest in PBEsol but that neither of the two could hold, and the hybrid hasn't tested any other charge. The valence-band top is the perfect cell's highest level, moved by r²SCAN's step from its k-point to the true top, and the gap of 2.7 eV is HSE06's by our DFT code.", "As the Fermi level rises through the gap, the defect's charge goes from +1 to 0, then −1. (+1/0) lies 1.51 eV above the valence-band top and 1.19 eV below the conduction-band bottom. (0/−1) lies 2.30 eV above the valence-band top and 0.39 eV below the conduction-band bottom.", "At a charge of +1, it has 6 Br at 2.43 to 2.69 Å, where Ti had 6 Br at 2.38 to 2.66 Å. At a charge of 0, with one unpaired electron and 77% of the atoms' spin on one Nb, it has 6 Br at 2.48 to 2.64 Å, where Ti had 6 Br at 2.38 to 2.66 Å. At a charge of −1, with two unpaired electrons and 83% of the atoms' spin on one Nb and one Ti, it has 6 Br at 2.50 to 2.64 Å, where Ti had 6 Br at 2.38 to 2.66 Å.", "Where a closed shell's last filled and first empty orbitals lay close in energy and were at least partly localised, our DFT code relaxed it in r²SCAN+rVV10 both without spin and as a triplet. For the charge of −1, where they lay 0.25 eV apart, the triplet was then relaxed in VASP too, and there it lies 0.10 eV lower than the closed shell, and so takes its place. So the spin at −1 is unsure in r²SCAN+rVV10. Our DFT code then ran HSE06 on both spins, each held at its own structure in r²SCAN+rVV10. The higher spin's energy is VASP's for the closed shell plus our DFT code's difference, and its atoms' spins are our DFT code's, by Hirshfeld's partition. In HSE06 the triplet at −1 is 0.22 eV lower than the closed shell, and takes its place. No state with opposed spins and no net moment was sought.", "Each charge's spin was chosen at a k-point that splits degenerate levels, and in PBEsol unless another came close there or a triplet was run as above, so a higher one may be the true one. Only the nearest neighbours are listed, so longer bonds may be left out.", "In the study in r²SCAN, the last electron at a charge of −1 is bound hardly more deeply, if at all, than one that traps itself in the perfect crystal, which gains 0.24 eV with its self-interaction avoided. So it may belong or pass to the host, and that charge may not be stable. HSE06 often makes so wide a gap too narrow, by a few tenths of an eV or, in the widest, by over 2 eV, so levels may lie further from one edge or both than is given, and one just inside the true gap may be missed."]}, "run_times": {"this_property": ["Our DFT code, r²SCAN single point (24 atoms, 12 k-points): 10 s on 4 vCPUs (Intel Xeon).", "Our DFT code, r²SCAN single point (24 atoms, 60 k-points): 14 s on 16 vCPUs (Intel Xeon).", "Our DFT code, r²SCAN single point with band energies, 4 runs (24 atoms): from 10 s (45 k-points, bands at 4 k-points) to 16 s (12 k-points, bands at 55 k-points) on 16 vCPUs, summing to 54 s.", "Our DFT code, HSE06 single point with band energies (24 atoms, 12 k-points, bands at 3 k-points): 2.4 min on 32 vCPUs (Intel Xeon).", "Our DFT code, r²SCAN DFPT Γ-point phonons, permittivity and Born charges with their ground state (24 atoms, 24 k-points, further k-points of its own for the field's response): 94 s on 16 vCPUs (AMD EPYC).", "pydefect, finite-size charge corrections, 15 runs: 2 to 4 s each on 4 vCPUs (AMD EPYC), summing to 34 s.", "Our DFT code, r²SCAN+rVV10 relaxation of a supercell's atoms, to compare its spins, 2 runs (48 atoms, 1 k-point): 65 s (3 steps) and 4.2 min (spin-polarised, 4 steps) on 4 vCPUs (Intel Xeon).", "Our DFT code, HSE06 single point of a supercell, to compare its spins, 2 runs (48 atoms, 1 k-point): 2.5 min and 11 min (spin-polarised) on 4 vCPUs (Intel Xeon).", "Its runs, timed or not, include those on the perfect crystal, and the semilocal search for the defect's structures."]}}